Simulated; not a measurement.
{"formula": "Rb4BaMn3F12", "space_group": "Im-3m", "property": "magnetic ground state among collinear orders", "method": {"name": "r²SCAN+U (U = 1.7 eV on Mn)", "program": "dft", "known_error": "On oxides and halides with a U in our tests, it told rightly whether a magnet has a net moment or is an antiferromagnet in 158 of 184, missed measured ordered moments by 0.3 μB on average, and gave an order to 10 of 11 that really have none. Its competing phases and elements may have used any of our builds. Put on one zero, their energies agreed within 0.13 meV per atom in nine of ten, but about one magnetic run in fifty ended in another state."}, "notes": ["The moments are spins alone, and a site's is that within a sphere whose radius is about 0.4 of its atom's shortest bond.", "In our tests on five chlorides and bromides, the gap in r²SCAN with a U was up to 1.5 eV too narrow. We have tested no fluoride, whose gap may be several eV too narrow."], "caution": "Some of these results are doubtful; see the notes after them.", "values": {"magnetic_order": "antiferromagnetic", "kind_of_order_is_decided_in_this_method": true, "net_moment_μB_per_formula_unit": 0.0, "site_moments_μB": {"Mn": [4.13, -4.13]}, "list_of_orders": [{"order": "the ground state's order (spins opposed in all of the Mn–Mn pairs at 4.45 Å)", "energy_meV_per_magnetic_atom": -16.0}, {"order": "spins opposed in 2/3 of the Mn–Mn pairs at 4.45 Å", "energy_meV_per_magnetic_atom": -10.7}, {"order": "spins opposed in 1/3 of the Mn–Mn pairs at 4.45 Å", "energy_meV_per_magnetic_atom": -5.4}, {"order": "parallel spins", "energy_meV_per_magnetic_atom": 0}]}, "structure": {"cell": {"a": 8.891}, "sites": [["Rb", "8c", 0.25, 0.25, 0.25], ["Ba", "2a", 0, 0, 0], ["Mn", "6b", 0, 0.5, 0.5], ["F", "12d", 0.25, 0, 0.5], ["F", "12e", 0.2748, 0, 0]], "relaxed_in": "r²SCAN+U (U = 1.7 eV on Mn)", "starting_structure": "a guess, made by putting other elements into a known structure and scaling its cell"}, "ground_state": {"method": "r²SCAN+U", "program": "dft", "energy_above_hull_meV_per_atom": 77}, "notes_on_the_results": {"notes": ["By their coarse meshes of k-points, the list's energies can be several meV off.", "Spins are opposed in all of the Mn–Mn pairs at 4.45 Å and in none at 6.29 Å. The spins form alternating (111) layers, 2.6 Å apart. The pairs that F bridges at over 140° are Mn–F–Mn at 4.45 Å (180°), all opposed.", "This is the lowest state found from four collinear starts. The list's distances and energies, per Mn, are from rougher runs with fewer k-points, on the structure relaxed from parallel spins. With the full k-points, and relaxed only where that promised a gain, this state lies 16.0 meV per Mn below parallel spins. Relaxing this order promised next to no gain, so its structure is the one to which the parallel start relaxed."]}}